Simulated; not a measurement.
{"formula": "KHgAuSe2", "space_group": "P2/c", "property": "relaxed structure and formation energy", "method": {"name": "r²SCAN+rVV10", "program": "dft"}, "notes": ["A learned potential took the relaxation's first steps, and DFT finished it. No distortion of lower symmetry was looked for, except any that an order of spins or orbitals brings, so the crystal may be unstable against one.", "The values with spin–orbit coupling rest on a further run, with no atom moved. All the others leave it out.", "The hull is built from a list of measured and predicted phases of these elements, in the same method. Most of those were relaxed by a learned potential and then loosely by DFT, which in a few left the potential's cell as it was.", "In our tests the cohesive energies of 22 transition metals missed by 0.4 eV per atom on average, and a compound carries its elements' errors in proportion.", "Our list of phases has no other structure of this formula, so none was compared.", "The gap in r²SCAN+rVV10 is typically 20 to 30% too narrow, by our tests."], "structure": {"cell": {"a": 6.861, "b": 5.669, "c": 7.539, "beta": 105.8}, "sites": [["K", "2e", 0, 0.3069, 0.25], ["Hg", "2f", 0.5, 0.0157, 0.25], ["Au", "2b", 0.5, 0.5, 0], ["Se", "4g", 0.2462, 0.1919, 0.9417]], "relaxed_in": "r²SCAN+rVV10", "before_relaxation": {"source": "a calculated one from the Alexandria database", "space_group": "P2/c", "cell": {"a": 6.836, "b": 6.088, "c": 7.673, "beta": 105.67}, "sites": [["K", "2e", 0, 0.3075, 0.25], ["Hg", "2f", 0.5, 0.0152, 0.25], ["Au", "2b", 0.5, 0.5, 0], ["Se", "4g", 0.2555, 0.1976, 0.9423]]}}, "values": {"formation_energy_eV_per_atom": -0.572, "energy_above_hull_meV_per_atom": 31, "cohesive_energy_eV_per_atom": 2.75, "band_gap_eV": 1.47, "gap_is_direct": false, "least_direct_gap_eV": 1.98, "density_g_per_cm3": 7.0, "volume_Å3_per_atom": 28.21, "magnetic_order": "none", "formation_energy_with_spin_orbit_eV_per_atom": -0.565, "band_gap_with_spin_orbit_eV": 1.44, "least_direct_gap_with_spin_orbit_eV": 1.94, "dimensions_of_bonding": 3, "is_polar": false, "nearest_neighbours_Å": {"Au–Se": 2.42, "Hg–Se": 2.69, "K–Se": 3.29}, "neighbours": {"K": "6 Se (2 at 3.29, 2 at 3.41 and 2 at 3.42 Å)", "Hg": "4 Se (2 at 2.69 and 2 at 2.81 Å) and 4 Au (2 at 3.33 and 2 at 3.48 Å)", "Au": "2 Se at 2.42 Å (180° apart) and 4 Hg (2 at 3.33 and 2 at 3.48 Å)", "Se": "1 Au at 2.42 Å, 2 Hg at 2.69 and 2.81 Å and 3 K (1 at 3.29, 1 at 3.41 and 1 at 3.42 Å)"}, "shortest_distances_of_other_pairs_Å": {"K–Au": 3.61, "Au–Au": 3.77, "Hg–Hg": 3.77, "K–Hg": 3.81}, "lowest_mixture_of_other_formulas": [{"formula": "K2Hg3Se4", "space_group": "Pbcn", "share_of_atoms": 0.6, "formation_energy_eV_per_atom": -0.702, "structure_is_from": "the Materials Project"}, {"formula": "KAuSe2", "space_group": "P4/mbm", "share_of_atoms": 0.267, "formation_energy_eV_per_atom": -0.683, "structure_is_from": "the Materials Project"}, {"formula": "Au", "share_of_atoms": 0.133}], "energy_above_that_mixture_meV_per_atom": 31}, "notes_on_the_results": {"notes": ["Through its 4 Se, Hg shares edges with 2 Hg. That count leaves out K and Au.", "The formation energy is relative to bcc K, solid Hg, fcc Au and trigonal Se.", "No moments survive from a start with parallel spins.", "The band gap is indirect, from the zone-boundary point k = (0.5, 0.5, 0) to a point near k = (0, 0.07, 0). The least direct gap lies at a point near k = (0.44, 0.5, −0.33). Here k is in the reciprocal axes of the conventional cell."], "on_the_method": {"known_error": "On compounds with a large volume per atom in our tests, it missed measured formation enthalpies by 0.06 eV per atom and volumes by 1.7% on average. Its competing phases and elements may have used any of our builds. Put on one zero, their energies agreed within 0.13 meV per atom in nine of ten, but about one magnetic run in fifty ended in another state."}}, "run_times": {"relaxation_and_ground_state": ["The learned potential PET-MAD, first guess at the structure, which DFT may not use (10 atoms): 11 s on 4 vCPUs (AMD EPYC).", "r²SCAN+rVV10 single point, 2 runs (10 atoms): 5 s (24 k-points) and 10 s (36 k-points, spin-polarised) on 4 vCPUs (AMD EPYC).", "r²SCAN+rVV10 single point (10 atoms, 150 k-points): 6 s on 16 vCPUs (AMD EPYC).", "r²SCAN+rVV10 relaxation (10 atoms, 36 k-points, 8 steps): 8 s on 16 vCPUs (AMD EPYC).", "r²SCAN+rVV10 single point with band energies, 2 runs (10 atoms, 36 k-points): 5 s (bands at 49 k-points) and 6 s (bands at 99 k-points) on 16 vCPUs (AMD EPYC).", "r²SCAN+rVV10 single point with band energies (10 atoms, 36 k-points, bands at 29 k-points): 10 s on 4 vCPUs (AMD EPYC).", "r²SCAN+rVV10+SOC single point with band energies (10 atoms, 24 k-points, bands at 16 k-points): 7 s on 16 vCPUs (AMD EPYC).", "Together these used 11 vCPU-minutes."]}}